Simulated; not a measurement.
{"formula": "Hf3Ti2Al4", "space_group": "C2/m", "property": "plasma frequency and Fermi velocity", "method": {"name": "r²SCAN", "program": "The DFT code and BoltzTraP2 26.3.1", "known_error": "In our tests on 28 metals, its plasma frequencies missed the measured ones by 13% in the median and were mostly too high, most of all in the magnets Fe and FeSn, at 1.7 and 2.6 times the measured."}, "notes": ["BoltzTraP2 interpolated the bands from 2783 irreducible k-points. The sums over the Fermi surface are at 300 K, without spin–orbit coupling. The plasma frequency is Drude's, unscreened. All electrons are taken to have one mean free path λ, which isn't calculated. Correlations that make electrons heavier are left out."], "values": {"plasma_frequency_eV": 2.18, "rms_fermi_velocity_1e5_m_per_s": 2.34, "resistivity_times_mean_free_path_1e-16_ohm_m2": 25.9, "lowest_plasma_frequency_eV": 1.73, "highest_plasma_frequency_eV": 2.5, "resistivity_times_mean_free_path_along_best_axis_1e-16_ohm_m2": 20.1, "resistivity_times_mean_free_path_along_worst_axis_1e-16_ohm_m2": 37.9}, "structure": {"cell": {"a": 10.2, "b": 4.48, "c": 8.477, "beta": 122.29}, "sites": [["Hf", "2a", 0, 0, 0], ["Hf", "4i", 0.3417, 0, 0.3252], ["Ti", "4i", 0.3603, 0, 0.691], ["Al", "4i", 0.0506, 0, 0.3841], ["Al", "4i", 0.2935, 0, 0.9552]], "relaxed_in": "r²SCAN", "starting_structure": "a calculated one from the Alexandria database"}, "ground_state": {"method": "r²SCAN", "program": "dft", "energy_above_hull_meV_per_atom": 114, "magnetic_order": "none"}, "notes_on_the_results": {"notes": ["The plasma frequency is 2.50 eV along b, 2.25 at 7° from the normal to the bc plane and 1.73 at 7° from c, with a root mean square of 2.18. On their own k-mesh, these sums have 0.61 states per eV and atom at the Fermi level.", "The resistivity times λ is 20.1 × 10⁻¹⁶ Ω m² along b, 25.0 at 7° from the normal to the bc plane and 37.9 at 7° from c, with a harmonic mean of 25.9."]}, "run_times": {"this_property": ["r²SCAN single point with band energies, 8 runs (9 atoms, 288 k-points): from 9 s to 40 s (both of those: bands at 320 k-points) on 16 vCPUs, summing to 2.9 min.", "BoltzTraP2, band interpolation and Boltzmann transport, 4 runs (9 atoms, 5 bands): from 4 s (134 irreducible k-points) to 40 s (2,783 irreducible k-points) on 4 vCPUs (AMD EPYC), summing to 55 s.", "Together these used 49 vCPU-minutes."]}}